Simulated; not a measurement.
{"formula": "K2AgCoF6", "space_group": "C2/m", "property": "relaxed structure and formation energy", "method": {"name": "r²SCAN+U (U = 2.3 eV on Co)", "program": "dft", "known_error": "On oxides and halides with a U in our tests, it missed measured formation enthalpies by 0.03 eV per atom and volumes by 1% on average. Its competing phases and elements may have used any of our builds. Put on one zero, their energies agreed within 0.13 meV per atom in nine of ten, but about one magnetic run in fifty ended in another state."}, "notes": ["A learned potential took the relaxation's first steps, and DFT finished it. No distortion of lower symmetry was looked for, except any that an order of spins or orbitals brings, so the crystal may be unstable against one.", "The hull is built from a list of measured and predicted phases of these elements, in the same method. Most of those were relaxed by a learned potential and then loosely by DFT, which in a few left the potential's cell as it was.", "The energies of the metals with a U, and of O₂, F₂ and Cl₂, each have a shift that is fitted to measured formation enthalpies.", "In our tests on fluorides of Cr and Co, the method favoured the metal's higher valence by about 0.2 eV per metal atom, which bears on the energy above the hull.", "A label such as F1 counts that element's sites, in the structure's order.", "The formation energy is relative to bcc K, fcc Ag, Co's fitted energy and F₂'s fitted energy.", "Its gap is called direct or indirect in the zone of the magnetic cell, which is twice as large as the crystal's primitive cell and folds its bands.", "In our tests on five chlorides and bromides, the gap in r²SCAN with a U was up to 1.5 eV too narrow. We have tested no fluoride, whose gap may be several eV too narrow.", "r²SCAN+U can choose the wrong magnetic order, or give one to a crystal that really has none.", "With a U, an order of the d orbitals can distort a crystal far more than it really does."], "caution": "Some of these results are doubtful; see the notes after them.", "values": {"formation_energy_eV_per_atom": -2.382, "energy_above_hull_meV_per_atom": 2, "band_gap_eV": 0.64, "gap_is_direct": false, "least_direct_gap_eV": 0.67, "density_g_per_cm3": 3.97, "volume_Å3_per_atom": 15.03, "magnetic_order": "antiferromagnetic", "kind_of_order_is_decided_in_this_method": true, "net_moment_μB_per_formula_unit": 0.0, "dimensions_of_bonding": 3, "is_polar": false, "nearest_neighbours_Å": {"Co–F": 1.91, "Ag–F": 2.34, "K–F": 2.71}, "neighbours": {"K": "12 F (8 at 2.71 to 2.96 and 4 at 3.33 to 3.38 Å) [distorted KF₁₂ cuboctahedron]", "Ag": "6 F (2 at 2.34 and 4 at 2.37 Å) [AgF₆ octahedron]", "Co": "6 F (2 at 1.91, 2 at 1.92 and 2 at 1.96 Å) [CoF₆ octahedron]", "F1": "1 Co at 1.96 Å, 1 Ag at 2.37 Å (Co–F–Ag 180°) and 4 K (2 at 2.94 and 2 at 2.96 Å)", "F2": "1 Co at 1.91 Å, 1 Ag at 2.34 Å (Co–F–Ag 153°) and 4 K (2 at 2.71 and 2 at 3.38 Å)", "F3": "1 Co at 1.92 Å, 1 Ag at 2.37 Å (Co–F–Ag 156°) and 4 K (2 at 2.71 and 2 at 3.33 Å)"}, "shortest_distances_of_other_pairs_Å": {"K–Co": 3.65, "K–Ag": 3.65}, "lowest_mixture_of_other_formulas": [{"formula": "K2CoF5", "space_group": "C2/m", "share_of_atoms": 0.8, "formation_energy_eV_per_atom": -2.688, "structure_is_by_analogy": true}, {"formula": "AgF", "space_group": "P6_3/mmc", "share_of_atoms": 0.2, "formation_energy_eV_per_atom": -1.169, "structure_is_from": "our own calculations"}], "energy_above_that_mixture_meV_per_atom": 2}, "structure": {"cell": {"a": 8.266, "b": 8.668, "c": 5.87, "beta": 134.37}, "sites": [["K", "4g", 0, 0.2506, 0], ["Ag", "2c", 0, 0, 0.5], ["Co", "2d", 0, 0.5, 0.5], ["F", "4h", 0, 0.2739, 0.5], ["F", "4i", 0.2194, 0, 0.384], ["F", "4i", 0.3308, 0, 0.054]], "relaxed_in": "r²SCAN+U (U = 2.3 eV on Co)", "before_relaxation": {"source": "a calculated one from the Open Quantum Materials Database", "space_group": "R-3", "cell": {"a": 5.799, "c": 13.757}, "sites": [["K", "6c", 0, 0, 0.2505], ["Ag", "3a", 0, 0, 0], ["Co", "3b", 0, 0, 0.5], ["F", "18f", 0.0363, 0.4653, 0.2433]]}}, "notes_on_the_results": {"notes": ["The crystal's relaxation began in space group R-3 with 10 atoms in the primitive cell, and didn't keep that symmetry.", "Through its 6 F, Ag shares corners with 6 Co. Through its 6 F, Co shares corners with 6 Ag. That count leaves out K.", "The AgF in the mixture lies 20 meV per atom below a measured form, which is in space group Fm-3m (COD 9008598).", "Another structure of this formula, one from OQMD in space group P-1, is level with the crystal, and has nearly the same volume.", "Occupations of the d shells' natural orbitals, out of 1 for each spin, with U = 2.3 eV on Co: Co, majority 1.00 × 3, 0.99 × 2 and minority 1.00, 0.34, 0.25, 0.11, 0.09.", "The electrons with a U may settle in several states, and this is the lowest that a search found in this cell. The orbitals with a U have less symmetry than the starting structure, and the atoms were free to follow."]}, "run_times": {"relaxation_and_ground_state": ["The learned potential PET-OMat, first guess at the structure, which DFT may not use (10 atoms): 11 s on 4 vCPUs (Intel Xeon).", "r²SCAN+U single point, 15 runs: from 6 s (10 atoms, 4×4×4 k-mesh, light settings) to 70 s (10 atoms, 128 k-points, spin-polarised, light settings) on 4 vCPUs (Intel Xeon), summing to 7.2 min.", "r²SCAN+U single point, 7 runs (20 atoms, spin-polarised): from 13 s (64 k-points, light settings) to 57 s (140 k-points) on 16 vCPUs (Intel Xeon), summing to 4.0 min.", "r²SCAN+U search for the lowest filling of the orbitals, 3 runs (spin-polarised, light settings): from 83 s (20 atoms, 8 k-points) to 4.3 min (10 atoms, 16 k-points) on 4 vCPUs (Intel Xeon), summing to 7.7 min.", "r²SCAN+U search for the lowest filling of the orbitals (20 atoms, 8 k-points, spin-polarised, light settings): 37 s on 16 vCPUs (Intel Xeon).", "r²SCAN+U relaxation, 11 runs: from 7 s (10 atoms, 4×4×4 k-mesh, 2 steps) to 2.7 min (20 atoms, 60 k-points, spin-polarised, 13 steps) on 16 vCPUs (Intel Xeon), summing to 10 min.", "r²SCAN+U single point, 17 runs (spin-polarised): from 10 s (20 atoms, 18 k-points, light settings) to 63 s (20 atoms, 48 k-points, light settings) on 16 vCPUs (Intel Xeon), summing to 7.6 min.", "r²SCAN+U single point (10 atoms, 4×4×4 k-mesh): 51 s on 4 vCPUs (Intel Xeon).", "r²SCAN+U relaxation, 3 runs (20 atoms, spin-polarised): from 23 s (64 k-points, 2 steps) to 3.0 min (144 k-points, 2 steps) on 16 vCPUs (Intel Xeon), summing to 6.0 min.", "r²SCAN+U relaxation, 2 runs (10 atoms, 4×4×4 k-mesh): 13 s (2 steps) and 35 s (12 steps) on 4 vCPUs (Intel Xeon).", "r²SCAN+U single point with band energies, 2 runs (20 atoms, 144 k-points, spin-polarised): 47 s (bands at 58 k-points) and 70 s (bands at 242 k-points) on 16 vCPUs (Intel Xeon).", "Together these used 9.2 vCPU-hours."]}}